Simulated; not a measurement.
{"formula": "Zr2(PO4)2(SO4)", "space_group": "Cc", "property": "spin–orbit splittings at the band edges", "method": {"name": "r²SCAN with spin–orbit coupling", "program": "dft", "known_error": "In our tests on 11 semiconductors with no atom heavier than tellurium, r²SCAN's split-off energies were typically 5% under the measured ones (in Carrier and Wei, arXiv:cond-mat/0403409), while its gaps are usually too narrow, and its spin splittings have had only one test against measurement (Sakano et al., arXiv:1205.3005)."}, "notes": ["The bands, and so the gap, were made self-consistent with spin–orbit coupling, with no atom moved.", "Coordinates of k are in the reciprocal axes of the conventional cell.", "The remaining notes are on the crystal's structure and ground state.", "The gap in r²SCAN is typically 20 to 30% too narrow, by our tests."], "values": {"r²SCAN_gap_without_the_coupling_eV": 4.98, "r²SCAN_gap_with_the_coupling_eV": 4.96, "valence_top_at": "near k = (0.92, 0, 0)", "conduction_bottom_at": "near k = (0.44, 0.02, −0.29)", "valence_spin_splitting_meV": 1, "valence_spin_splitting_coefficient_α_eV_Å": "under 0.05", "conduction_spin_splitting_meV": 26}, "structure": {"cell": {"a": 15.466, "b": 8.898, "c": 9.216, "beta": 124.3}, "sites": [["Zr", "4a", 0, 0.2393, 0], ["Zr", "4a", 0.2169, 0.2518, 0.6483], ["P", "4a", 0.1085, 0.033, 0.8243], ["P", "4a", 0.2477, 0.3913, 0.3254], ["S", "4a", 0.4648, 0.1057, 0.8234], ["O", "4a", 0.0387, 0.1336, 0.853], ["O", "4a", 0.0355, 0.0635, 0.1614], ["O", "4a", 0.0579, 0.3274, 0.4793], ["O", "4a", 0.1487, 0.3231, 0.1654], ["O", "4a", 0.1763, 0.0676, 0.4838], ["O", "4a", 0.1766, 0.1316, 0.7917], ["O", "4a", 0.248, 0.3662, 0.4901], ["O", "4a", 0.2494, 0.4394, 0.7962], ["O", "4a", 0.3449, 0.3175, 0.3511], ["O", "4a", 0.3729, 0.1762, 0.8057], ["O", "4a", 0.4616, 0.0566, 0.348], ["O", "4a", 0.4633, 0.1311, 0.6653]], "relaxed_in": "r²SCAN", "starting_structure": "a calculated one from the Materials Project"}, "ground_state": {"method": "r²SCAN", "program": "dft", "energy_above_hull_meV_per_atom": 0, "magnetic_order": "none"}, "notes_on_the_results": {"notes": ["Without the coupling, neither edge is a threefold level that lies clear of the other bands, so no split-off energy is given.", "Spins at the valence edge: the band's two branches lie within 1 meV of each other. Near the zone-boundary point k = (1, 0, 0) they have no splitting that is linear in k, or one with a coefficient under 0.05 eV Å. The fit gives about 0.009, which is too small to be resolved here.", "Spins at the conduction edge: the band's two branches lie 26 meV apart, with their spins along [0 1 0]. The edge is a valley away from the k-points at which time reversal makes them meet, so it has no linear coefficient. Of such points the band comes nearest to the edge at the zone-boundary point k = (0.5, 0.5, −0.5), 52 meV higher, near which its branches part by 2αk, with α of 0.12 eV Å roughly along [0 1 1], under 0.05 roughly along [1 −1 2], and next to nothing at right angles to both."]}, "run_times": {"this_property": ["r²SCAN+SOC single point with band energies (34 atoms, 24 k-points, with a search for the band edges over many further k-points): 2.7 min on 16 vCPUs (AMD EPYC)."]}}